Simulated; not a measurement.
{"formula": "Zr2PdH2", "space_group": "I4/mmm", "property": "plasma frequency and Fermi velocity", "method": {"name": "r²SCAN", "program": "The DFT code and BoltzTraP2 26.3.1", "known_error": "In our tests on 28 metals, its plasma frequencies missed the measured ones by 13% in the median and were mostly too high, most of all in the magnets Fe and FeSn, at 1.7 and 2.6 times the measured."}, "notes": ["BoltzTraP2 interpolated the bands from 712 irreducible k-points. The sums over the Fermi surface are at 300 K, without spin–orbit coupling. The plasma frequency is Drude's, unscreened. All electrons are taken to have one mean free path λ, which isn't calculated. Correlations that make electrons heavier are left out."], "structure": {"cell": {"a": 3.216, "c": 12.487}, "sites": [["Zr", "4e", 0, 0, 0.3574], ["Pd", "2a", 0, 0, 0], ["H", "4d", 0, 0.5, 0.25]], "relaxed_in": "r²SCAN", "starting_structure": "a calculated one from the Materials Project"}, "values": {"plasma_frequency_eV": 4.82, "rms_fermi_velocity_1e5_m_per_s": 4.16, "resistivity_times_mean_free_path_1e-16_ohm_m2": 9.48, "lowest_plasma_frequency_eV": 4.74, "highest_plasma_frequency_eV": 4.85, "resistivity_times_mean_free_path_along_best_axis_1e-16_ohm_m2": 9.42, "resistivity_times_mean_free_path_along_worst_axis_1e-16_ohm_m2": 9.61}, "ground_state": {"method": "r²SCAN", "program": "dft", "energy_above_hull_meV_per_atom": 61, "magnetic_order": "none"}, "notes_on_the_results": {"notes": ["The plasma frequency is 4.85 eV in the ab plane and 4.74 along c, with a root mean square of 4.82. On their own k-mesh, these sums have 0.66 states per eV and atom at the Fermi level.", "The resistivity times λ is 9.42 × 10⁻¹⁶ Ω m² in the ab plane and 9.61 along c, with a harmonic mean of 9.48."]}, "run_times": {"this_property": ["r²SCAN single point with band energies, 4 runs (5 atoms, 800 k-points): from 9 s (bands at 108 k-points) to 13 s (bands at 264 k-points) on 4 vCPUs (AMD EPYC), summing to 44 s.", "r²SCAN single point with band energies (5 atoms, 800 k-points, bands at 712 k-points): 7 s on 16 vCPUs (AMD EPYC).", "BoltzTraP2, band interpolation and Boltzmann transport, 3 runs (5 atoms): from 5 s (3 bands, 108 irreducible k-points) to 8 s (4 bands, 712 irreducible k-points) on 4 vCPUs (AMD EPYC), summing to 19 s.", "Together these used 6.1 vCPU-minutes."]}}